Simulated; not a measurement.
{"formula": "C14H8F16I2N2", "space_group": "P-1", "property": "spin–orbit splittings at the band edges", "method": {"name": "r²SCAN with spin–orbit coupling", "program": "dft", "known_error": "In our tests on 11 semiconductors with no atom heavier than tellurium, r²SCAN's split-off energies were typically 5% under the measured ones (in Carrier and Wei, arXiv:cond-mat/0403409), while its gaps are usually too narrow, and its spin splittings have had only one test against measurement (Sakano et al., arXiv:1205.3005)."}, "notes": ["The bands, and so the gap, were made self-consistent with spin–orbit coupling, with no atom moved.", "The crystal has an inversion, which with time reversal keeps every level twofold, so no band's spins are split.", "Coordinates of k are in the reciprocal axes of the conventional cell.", "The remaining notes are on the crystal's structure and ground state.", "In a crystal of molecules, the gap in r²SCAN+rVV10 was typically 35 to 45% narrower than by G₀W₀ in our tests.", "With spin–orbit coupling a gap in r²SCAN+rVV10 is usually too narrow, so it needn't be nearer the real one than the gap without."], "values": {"r²SCAN_gap_without_the_coupling_eV": 4.57, "r²SCAN_gap_with_the_coupling_eV": 4.32, "valence_top_at": "near k = (0.12, 0.17, 0.33)", "conduction_bottom_at": "zone-boundary point k = (−0.5, 0.5, 0.5)", "valence_spin_splitting_meV": 0, "valence_spin_splitting_coefficient_α_eV_Å": 0, "conduction_spin_splitting_meV": 0, "conduction_spin_splitting_coefficient_α_eV_Å": 0}, "structure": {"cell": {"a": 5.214, "b": 7.39, "c": 14.3, "alpha": 93.05, "beta": 96.12, "gamma": 111.04}, "sites": [["C", "2i", 0.0209, 0.4332, 0.4598], ["C", "2i", 0.0586, 0.2407, 0.0748], ["C", "2i", 0.0866, 0.9364, 0.9982], ["C", "2i", 0.1055, 0.6396, 0.9149], ["C", "2i", 0.2028, 0.8916, 0.6498], ["C", "2i", 0.2546, 0.7293, 0.5885], ["C", "2i", 0.4575, 0.0183, 0.7215], ["H", "2i", 0.1021, 0.1942, 0.144], ["H", "2i", 0.1181, 0.8862, 0.0676], ["H", "2i", 0.2576, 0.3321, 0.0546], ["H", "2i", 0.2908, 0.0216, 0.9798], ["N", "2i", 0.2404, 0.5467, 0.9074], ["I", "2i", 0.3825, 0.2569, 0.7934], ["F", "2i", 0.0104, 0.193, 0.3015], ["F", "2i", 0.1338, 0.0074, 0.5911], ["F", "2i", 0.1358, 0.5429, 0.3923], ["F", "2i", 0.1941, 0.3495, 0.497], ["F", "2i", 0.3214, 0.9158, 0.3247], ["F", "2i", 0.3945, 0.6438, 0.6435], ["F", "2i", 0.4104, 0.8152, 0.5229], ["F", "2i", 0.4908, 0.0935, 0.2131]], "relaxed_in": "r²SCAN+rVV10", "starting_structure": "a measured one from the Crystallography Open Database"}, "ground_state": {"method": "r²SCAN+rVV10", "program": "dft", "energy_above_hull_meV_per_atom": 295, "magnetic_order": "none"}, "notes_on_the_results": {"notes": ["Without the coupling, neither edge is a threefold level that lies clear of the other bands, so no split-off energy is given."]}, "run_times": {"this_property": ["r²SCAN single point, 2 runs (42 atoms): 9 s (24 k-points) and 20 s (84 k-points) on 16 vCPUs (Intel Xeon).", "r²SCAN single point with band energies, 2 runs (42 atoms, 24 k-points): 16 s (bands at 29 k-points) and 38 s (bands at 70 k-points) on 16 vCPUs (Intel Xeon).", "r²SCAN+SOC single point with band energies (42 atoms, 24 k-points, with a search for the band edges over many further k-points): 33 s on 16 vCPUs (Intel Xeon).", "Together these used 31 vCPU-minutes."]}}